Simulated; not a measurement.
{"formula": "CeSbS", "space_group": "P4/nmm", "property": "band gap", "method": {"name": "HSE06, without phonons or spin–orbit coupling", "program": "dft", "known_error": "In our tests HSE06 left no gap in two magnets that are measured to have one of about 1 eV or more."}, "notes": ["The calculation keeps the crystal's symmetry, so it could miss a gap that needs orbitals or charges to order, or atoms to pair.", "The remaining notes are on the crystal's structure and ground state.", "r²SCAN leaves the 4f electron of trivalent Ce at the Fermi level, which can make an insulator a metal. A partly filled 4f shell has several states in r²SCAN, and a calculation can end in one that is up to 0.1 eV per atom above the lowest.", "r²SCAN+rVV10 can give a metal moments that are too large, or that the real one lacks, and can choose the wrong order."], "caution": "Some of these results are doubtful; see the notes after them.", "values": {"band_gap_eV": 0.0}, "structure": {"origin_choice": 2, "cell": {"a": 4.149, "c": 8.875}, "sites": [["Ce", "2c", 0.25, 0.25, 0.3072], ["Sb", "2a", 0.75, 0.25, 0], ["S", "2c", 0.25, 0.25, 0.6293]], "relaxed_in": "r²SCAN+rVV10", "starting_structure": "a calculated one, made by putting other elements into a structure from the Materials Project or the Crystallography Open Database and relaxing it with the learned potential PET-OMat"}, "ground_state": {"method": "r²SCAN+rVV10", "program": "dft", "energy_above_hull_meV_per_atom": 0, "band_gap_eV": 0.0, "band_gap_with_spin_orbit_eV": 0.0, "magnetic_order": "antiferromagnetic", "kind_of_order_is_decided_in_this_method": false}, "notes_on_the_results": {"notes": ["The valence and conduction bands overlap, by at least 0.13 eV.", "HSE06's state is the lower of two that were found with the d or f orbitals filled differently, by 2 meV per atom.", "The remaining notes are on the crystal's structure and ground state.", "The magnetic order is undecided, since the states that were compared may fill their orbitals differently.", "The ground state's bands, in r²SCAN+rVV10, touch or overlap only slightly, and that functional can close a real gap."]}, "run_times": {"this_property": ["HSE06 single point with band energies (12 atoms, 75 k-points, bands at 17 k-points, spin-polarised): 32 min on 16 vCPUs (Intel Xeon Platinum 8223CL).", "HSE06 single point with band energies (12 atoms, 75 k-points, bands at 17 k-points, spin-polarised): 30 min on 32 vCPUs (AMD EPYC).", "PBEsol+U single point, 2 runs (12 atoms, 8 k-points, spin-polarised): 20 to 24 s each on 4 vCPUs (Intel Xeon).", "PBEsol+U search for the lowest filling of the orbitals (12 atoms, 8 k-points, spin-polarised, light settings): 29 s on 4 vCPUs (Intel Xeon 6975P-C).", "Together these used 25 vCPU-hours."]}}